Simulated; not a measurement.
{"property": "adsorption energy", "adsorbate": "Sb(NMe2)3", "adsorbate_name": "tris(dimethylamido)antimony", "adsorbate_formula": "C6H18N3Sb", "surface": "α-cristobalite SiO₂(101) with 4.9 single silanols per nm²", "series": ["Adsorption of compounds of Sb on α-cristobalite SiO₂(101) with 4.9 single silanols per nm², changing the ligands", "Adsorption of the compounds M(NMe2)3 on α-cristobalite SiO₂(101) with 4.9 single silanols per nm², changing the central atom M", "Adsorption of Sb(NMe2)3 on the metals, nitrides and oxides that meet in selective deposition, changing the surface"], "definition": "The energy of the slab with one adsorbate, less those of the relaxed clean slab and the free adsorbate, so that a negative one means binding. It has no zero-point, thermal or spin–orbit term.", "method": "Plane-wave PAW DFT, with a dipole correction and Gaussian smearing of 0.01 eV, extrapolated to none. r²SCAN+rVV10 relaxed the slabs at a cutoff of 570 eV with the Γ point. rev-vdW-DF2, RPBE-D3, HSE06-D3 and ωB97M-V are self-consistent single points on those structures, at 510 eV (570 for ωB97M-V). D3 is the dftd3 library's, with zero damping for RPBE and Becke–Johnson damping for HSE06. The free adsorbate is in a box, at Γ, relaxed from a conformer that the learned potential OrbMol chose. The DFT code's cutoffs are the middle of a smooth edge, and its single points have its search for lower electronic states. The slab's runs have no spin, and that with the adsorbate was tested for a magnetic state.", "slab": "The slab was cut from the bulk crystal, with two sheets of tetrahedra. Its lowest layers are held at the bulk's places, and their cut bonds are capped with H. Its top was annealed with the learned potential PET-MAD-S 1.6, and r²SCAN+rVV10 then chose among several forms. Its cell has 64 O, 32 Si and 16 H, and one adsorbate on one side, which is 0.61 per nm².", "search": "The learned potential PET-MAD with D3 and another learned potential proposed poses from 240 starts and 48 further moves. DFT took a few steps in 12 trials, and went on to relax 7. The search was for the whole molecule, and didn't look for its reactions, whose products may lie much lower. Starts were put in contact, so a barrier may lie between the gas and a structure here.", "known_errors": "Against 14 measured energies of small molecules on hydroxylated silica, r²SCAN+rVV10 failed our check. It missed them by 0.51 eV on average (95% of their mean), mostly binding too strongly, and changes between like cases by 0.30 eV (326%). The other methods' errors in the energies were 83% in rev-vdW-DF2, 78% in RPBE-D3, 101% in HSE06-D3 and 93% in ωB97M-V. All but one of those cases set a powder against the best site of a small patch of glass, which has deep hollows and strained Si. They leave out additions across a Si–O bond, by a rule made after the first results. On quartz, the one crystal, r²SCAN+rVV10's error was 5%. None of those adsorbates had Sb. In 76 adsorptions of molecules on silicon and, less often, its oxide and nitride, mostly weak ones, the mean differences from our values corrected to CCSD(T) were 8% (0.05 eV) for r²SCAN+rVV10, 10% for rev-vdW-DF2, 12% for ωB97M-V, 15% for RPBE-D3 and 17% for HSE06-D3. In 70 random cases, two searches that were at least as thorough as this one differed by over 0.05 eV in five (by up to 1.2 eV, or about 50%), and in a sixth only one of them found a minimum with the molecule whole. So a lower structure is missed in a few per cent or more. In 25 cases, 1.3 to 2 times the area moved the energy by 0.02 eV on average (1%), and 0.19 at most. In 27 cases on nine crystalline faces, a slab half as thick again moved it by 0.01 eV on average (1%) and 0.08 at most, but on rutile TiO₂(110) the thickness moved it by up to 0.3 eV (12%).", "adsorption_energy_eV": {"r²SCAN+rVV10": -1.1, "rev-vdW-DF2": -1.03, "RPBE-D3": -1.06, "HSE06-D3": -1.18, "ωB97M-V": -1.08}, "agreement": "The 5 functionals agree on the sign. They span 0.15 eV, or 14% of r²SCAN+rVV10's value.", "lower_product_from_another_start": {"about": "So in r²SCAN+rVV10 the whole adsorbate is at best metastable. The barrier to this wasn't calculated and may be high, and other products may lie lower.", "binding": "It has become C6H19N3Sb (with H from the slab, bonded to the surface's O). Within the slab 1 O–H bond opened.", "energy_from_the_same_zero_eV": {"r²SCAN+rVV10": -1.32, "rev-vdW-DF2": -1.23, "RPBE-D3": -1.18, "HSE06-D3": -1.26, "ωB97M-V": -1.25}}, "log10_of_the_desorption_rate_per_s": {"about": "Only an estimate, which takes the binding energy for the barrier. Its prefactor of 1e16 per second is assumed, and could be off by two or three powers of ten. Each 0.1 eV of error in the energy is about another, and r²SCAN+rVV10 mostly binds too strongly, so the true rate is probably higher, and may lie outside the range. A reaction may come first.", "150 °C": {"r²SCAN+rVV10": 3, "range_over_the_functionals": [2, 4]}, "300 °C": {"r²SCAN+rVV10": 6, "range_over_the_functionals": [6, 7]}}, "in_r²SCAN+rVV10": {"geometry": {"about": "A bond here is a distance within 0.4 Å of the sum of two covalent radii, or 0.3 Å with H.", "binding": "No atom of it is within bonding distance of the surface. It accepts 2 hydrogen bonds.", "hydrogen_bonds_ang": [{"surface O–H···N": 1.7}, {"surface O–H···N": 1.7}], "height_of_its_lowest_C_over_the_outermost_O_ang": 0.98, "its_most_changed_bonds_free_and_adsorbed_ang": {"Sb–N": [[2.05, 2.114], [2.034, 2.078], [2.034, 2.016]], "C–N": [[1.452, 1.477], [1.446, 1.464], [1.452, 1.466], [1.446, 1.459]]}, "largest_move_in_the_slab_but_for_H_ang": {"O": 0.38}, "shortest_distance_to_its_periodic_images_ang": 6.13}, "parts_of_the_energy_eV": {"straining_the_slab": 0.36, "straining_the_adsorbate": 0.29, "between_its_periodic_images_without_the_slab": 0.0, "joining_the_two_in_those_shapes": -1.75}, "rVV10's_term_within_the_whole_eV": -0.45, "bader_charges_e": {"net_on_the_adsorbate's_atoms": 0.17, "at_its_closest_bonds_before_and_after": {"surface H (which had bonds to 1 O)": [0.62, 0.62], "adsorbate N (which had bonds to 2 C and 1 Sb)": [-1.21, -1.19]}}, "dipole_of_the_free_adsorbate_debye": 0.28, "shift_of_the_vacuum_level_on_adsorption_eV": -0.84, "other_relaxed_structures": [{"binding": "No atom of it is within bonding distance of the surface. It accepts 1 hydrogen bond.", "energy_from_the_same_zero_eV": -1.06}], "structure": {"about": "In Å, from the slab's nearest atom, with z along the outward normal.", "cell_ang": [[12.857, 0.0, 0.0], [-2.052, 12.692, 0.0], [0.0, 0.0, 29.0]], "adsorbate": ["Sb -2.99 0.02 1.39", "C -1.16 2.51 1.97", "N -2.49 2.03 1.61", "C -3.54 2.76 2.32", "H -0.97 2.48 3.05", "H -0.40 1.93 1.45", "H -1.05 3.55 1.64", "H -4.53 2.42 2.00", "H -3.47 3.83 2.09", "H -3.48 2.65 3.41", "C -2.71 0.14 4.49", "N -3.34 -0.43 3.32", "C -4.37 -1.40 3.63", "H -2.19 -0.63 5.09", "H -3.45 0.62 5.14", "H -1.97 0.89 4.21", "H -5.16 -0.97 4.25", "H -4.83 -1.78 2.71", "H -3.96 -2.27 4.17", "C -1.06 -2.06 0.65", "N -1.01 -0.68 1.18", "C -0.20 -0.70 2.41", "H -1.67 -2.11 -0.25", "H -1.47 -2.77 1.38", "H -0.05 -2.39 0.40", "H -0.12 0.29 2.84", "H 0.81 -1.04 2.16", "H -0.61 -1.38 3.16"], "nearest_atoms_of_the_slab": ["H 0.00 0.00 0.00", "H -2.72 2.79 0.11", "H 0.80 2.61 -0.35", "O -3.31 -1.11 -1.74", "O 0.76 3.58 -0.32", "O -2.88 3.38 -0.70", "O 0.67 0.30 -0.70", "O -0.83 -0.90 -2.58", "O 0.40 -4.22 -1.69", "O -2.17 -4.37 -2.15", "O 1.50 -1.84 -2.14", "Si -2.31 -0.26 -2.69", "H -2.94 5.82 -0.26", "O -4.84 -2.81 -0.35", "Si 0.66 -0.45 -2.13", "Si -4.59 -2.10 -1.80", "H -4.70 -3.77 -0.33", "Si 1.42 -3.38 -2.62", "Si -0.85 -5.24 -1.78", "O -1.20 -5.96 -0.36", "Si -3.00 2.68 -2.14", "O -2.20 1.26 -2.17"]}}, "orbital_levels_from_the_vacuum_eV": {"about": "A thin slab's edges differ from a thick crystal's, and may be those of either face. An empty level within 1.2 eV of the vacuum is left out.", "r²SCAN+rVV10": {"clean_slab_over_the_whole_zone": {"highest_filled": -8.31, "lowest_empty": -1.59}, "free_adsorbate": {"highest_filled": -4.68}, "with_the_adsorbate_on_the_mesh": {"highest_filled": -5.09, "shares_of_those_on_the_adsorbate": [0.96]}}, "HSE06": {"clean_slab_over_the_whole_zone": {"highest_filled": -9.17, "lowest_empty": -1.4}, "free_adsorbate": {"highest_filled": -5.34}, "with_the_adsorbate_on_the_mesh": {"highest_filled": -5.71, "shares_of_those_on_the_adsorbate": [0.96]}}}, "runs_below": "They are those on the slab with its adsorbate, and any that ran out of memory. The references' had like inputs, and are left out with their warnings. The first steps were stopped after six on purpose, which the DFT code can call a failure.", "run_times": ["relaxations with a learned potential, and not DFT (140 atoms): 46 s on one shared H100.", "search for poses with the learned potential PET-MAD-S 1.6.0 and D3 (140 atoms): 2,700 s on 16 vCPUs (AMD EPYC).", "r²SCAN+rVV10 first steps from several poses in the DFT code, 4 runs (140 atoms): 154 to 310 s each on 8 vCPUs (AMD EPYC).", "r²SCAN+rVV10 relaxation, 7 runs (140 atoms): 150 to 642 s each on 8 vCPUs (AMD EPYC).", "run in the DFT code that needed more memory, 3 runs: 74 to 126 s each on 8 vCPUs (AMD EPYC, Intel Xeon).", "r²SCAN+rVV10 single point, 3 runs (140 atoms): 84 to 108 s each on 16 vCPUs (AMD EPYC, Intel Xeon).", "rev-vdW-DF2 and RPBE single points, 2 runs (140 atoms): 38 s each on 8 vCPUs (AMD EPYC).", "HSE06 single point, 2 runs (140 atoms): 17 to 25 s each on one H200.", "ωB97M-V single point, 2 runs (140 atoms): 23 to 33 s each on one H200."]}